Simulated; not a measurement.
{"formula": "ZnAl2S4", "space_group": "Fd-3m", "property": "electric field gradients and quadrupole couplings", "method": {"name": "r²SCAN", "program": "dft", "known_error": "In our tests on 74 crystals, 83 quadrupole couplings of various elements lay typically 10% from the measured ones, and within 25% four times in five, though small ones can be far off."}, "notes": ["The gradients are for atoms at rest. Vzz is the tensor's principal value of largest size. A coupling is the size of eQVzz/h, for the isotope's tabulated quadrupole moment Q (Stone, IAEA, INDC(NDS)-0833, 2021).", "The remaining notes are on the crystal's structure and ground state.", "The gap in r²SCAN is typically 20 to 30% too narrow, by our tests."], "structure": {"origin_choice": 2, "cell": {"a": 10.016}, "sites": [["Zn", "8a", 0.125, 0.125, 0.125], ["Al", "16d", 0.5, 0.5, 0.5], ["S", "32e", 0.2593, 0.2593, 0.2593]], "relaxed_in": "r²SCAN", "starting_structure": "a measured one from the Crystallography Open Database"}, "values": {"sites": {"Zn": {"Vzz_1e21_V_per_m2": 0.0}, "Al": {"Vzz_1e21_V_per_m2": -0.178, "asymmetry": 0.0, "Vzz_axis": "along ⟨111⟩", "isotope": "27Al", "quadrupole_coupling_size_MHz": 0.631, "highest_NQR_line_MHz": 0.189}, "S": {"Vzz_1e21_V_per_m2": 2.87, "asymmetry": 0.0, "isotope": "33S", "quadrupole_coupling_size_MHz": 4.82, "highest_NQR_line_MHz": 2.41}}}, "ground_state": {"method": "r²SCAN", "program": "dft", "energy_above_hull_meV_per_atom": 0, "magnetic_order": "none"}, "notes_on_the_results": {"notes": ["By Löwdin's projections, Al's p orbital along the axis of Vzz holds 0.56 electrons, and the two across it 0.57 each on average. These counts move charge from anions to cations, so they compare only between sites with like neighbours, and to about 0.03 electron. So small an imbalance says little about the gradient."]}, "run_times": {"this_property": ["r²SCAN single point with electric field gradients (14 atoms, 6×6×6 k-mesh): 5 s on 4 vCPUs (AMD EPYC).", "r²SCAN single point (14 atoms, 6×6×6 k-mesh): 5 s on 4 vCPUs (AMD EPYC).", "Together these used 40 vCPU-seconds."]}}